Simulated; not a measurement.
{"formula": "La2CuZn4Ge3", "space_group": "P-4m2", "property": "plasma frequency and Fermi velocity", "method": {"name": "r²SCAN", "program": "The DFT code and BoltzTraP2 26.3.1", "known_error": "In our tests on 28 metals, its plasma frequencies missed the measured ones by 13% in the median and were mostly too high, most of all in the magnets Fe and FeSn, at 1.7 and 2.6 times the measured."}, "notes": ["BoltzTraP2 interpolated the bands from 702 irreducible k-points. The sums over the Fermi surface are at 300 K, without spin–orbit coupling. The plasma frequency is Drude's, unscreened. All electrons are taken to have one mean free path λ, which isn't calculated. Correlations that make electrons heavier are left out."], "structure": {"cell": {"a": 4.266, "c": 10.476}, "sites": [["La", "2g", 0, 0.5, 0.2452], ["Cu", "1a", 0, 0, 0], ["Zn", "1c", 0.5, 0.5, 0.5], ["Zn", "1d", 0, 0, 0.5], ["Zn", "2g", 0, 0.5, 0.8767], ["Ge", "1b", 0.5, 0.5, 0], ["Ge", "2g", 0, 0.5, 0.6394]], "relaxed_in": "r²SCAN", "starting_structure": "a calculated one from the Alexandria database"}, "values": {"plasma_frequency_eV": 2.97, "rms_fermi_velocity_1e5_m_per_s": 6.21, "resistivity_times_mean_free_path_1e-16_ohm_m2": 37.7, "lowest_plasma_frequency_eV": 1.45, "highest_plasma_frequency_eV": 3.49, "resistivity_times_mean_free_path_along_best_axis_1e-16_ohm_m2": 28.3, "resistivity_times_mean_free_path_along_worst_axis_1e-16_ohm_m2": 112}, "ground_state": {"method": "r²SCAN", "program": "dft", "energy_above_hull_meV_per_atom": 40, "magnetic_order": "none"}, "notes_on_the_results": {"notes": ["The plasma frequency is 3.49 eV in the ab plane and 1.45 along c, with a root mean square of 2.97. On their own k-mesh, these sums have 0.17 states per eV and atom at the Fermi level.", "The resistivity times λ is 28.3 × 10⁻¹⁶ Ω m² in the ab plane and 112 along c, with a harmonic mean of 37.7."]}, "run_times": {"this_property": ["r²SCAN single point with band energies (10 atoms, 256 k-points, bands at 50 k-points): 26 s on 4 vCPUs (AMD EPYC).", "r²SCAN single point with band energies, 6 runs (10 atoms, 256 k-points): from 15 s (bands at 126 k-points) to 41 s (bands at 320 k-points) on 16 vCPUs (AMD EPYC), summing to 2.8 min.", "BoltzTraP2, band interpolation and Boltzmann transport, 4 runs (10 atoms, 4 bands): from 4 s (50 irreducible k-points) to 9 s (702 irreducible k-points) on 4 vCPUs (AMD EPYC), summing to 22 s.", "Together these used 48 vCPU-minutes."]}}